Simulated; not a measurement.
{"formula": "C12H30N8O6Pt", "space_group": "P-1", "property": "effective masses", "method": {"name": "r²SCAN+rVV10 without spin–orbit coupling or phonons, as the bare bands' conductivity masses, averaged over each edge's carriers at 300 K", "program": "The DFT code and BoltzTraP2 26.3.1"}, "notes": ["A carrier's mass is the harmonic mean over directions.", "The distance to the next band is the least at one k-point, among the states within 0.1 eV of the edge.", "Spin–orbit coupling on its heavy atoms can change the masses markedly.", "Values are capped at 50 mₑ. A heavier mass is only rough, and the interpolation's noise can make it far too light.", "Coordinates of k are in the reciprocal axes of the conventional cell.", "The remaining notes are on the crystal's structure and ground state.", "In a crystal of molecules, the gap in r²SCAN+rVV10 was typically 35 to 45% narrower than by G₀W₀ in our tests."], "caution": "Some of these results are doubtful; see the notes after them.", "structure": {"cell": {"a": 6.9, "b": 7.515, "c": 9.04, "alpha": 86.6, "beta": 86.17, "gamma": 86.08}, "sites": [["Pt", "1a", 0, 0, 0], ["C", "2i", 0.1447, 0.1231, 0.2814], ["C", "2i", 0.1619, 0.4311, 0.2998], ["C", "2i", 0.2165, 0.0913, 0.4269], ["C", "2i", 0.2567, 0.2326, 0.5025], ["C", "2i", 0.2631, 0.5573, 0.5247], ["C", "2i", 0.3444, 0.847, 0.808], ["O", "2i", 0.1372, 0.5907, 0.2493], ["O", "2i", 0.1871, 0.4247, 0.925], ["O", "2i", 0.4936, 0.7439, 0.1997], ["N", "2i", 0.0952, 0.9917, 0.205], ["N", "2i", 0.125, 0.2936, 0.2219], ["N", "2i", 0.2286, 0.8178, 0.9496], ["N", "2i", 0.2293, 0.4031, 0.4418], ["H", "2i", 0.0724, 0.4101, 0.8698], ["H", "2i", 0.1163, 0.8689, 0.2569], ["H", "2i", 0.1344, 0.6497, 0.5265], ["H", "2i", 0.1579, 0.3673, 0.0247], ["H", "2i", 0.1803, 0.6915, 0.952], ["H", "2i", 0.2388, 0.9567, 0.4745], ["H", "2i", 0.2489, 0.8508, 0.7167], ["H", "2i", 0.2941, 0.5112, 0.6375], ["H", "2i", 0.3215, 0.8161, 0.0335], ["H", "2i", 0.3128, 0.2202, 0.6122], ["H", "2i", 0.3845, 0.6287, 0.4727], ["H", "2i", 0.4136, 0.973, 0.8068], ["H", "2i", 0.3956, 0.3245, 0.8495], ["H", "2i", 0.3853, 0.6674, 0.2166], ["H", "2i", 0.4564, 0.7378, 0.7948]], "relaxed_in": "r²SCAN+rVV10", "starting_structure": "a measured one from the Crystallography Open Database"}, "values": {"electron_mass_mₑ": 2.2, "electron_masses_by_direction_mₑ": {"at 19° from [111]": 1.1, "at 14° from [11−1]": 2.6, "at 13° from [1−10]": 12}, "electron_density_of_states_mass_mₑ": 4.1, "effective_density_of_conduction_states_at_300_K_per_cm3": 2.1e+20, "conduction_bottom_at": "near k = (0.28, −0.17, 0.46)", "distance_to_the_next_conduction_band_eV": 0.43, "hole_mass_mₑ": 4.2, "hole_masses_by_direction_mₑ": {"at 15° from c": 1.6, "at 15° from the normal to the ac plane": 12, "at 2° from the normal to the bc plane": "over 50"}, "hole_density_of_states_mass_mₑ": 7.6, "effective_density_of_valence_states_at_300_K_per_cm3": 5.2e+20, "valence_top_at": "zone-boundary point k = (0.5, 0.5, 0)", "distance_to_the_next_valence_band_eV": 0.61}, "ground_state": {"method": "r²SCAN+rVV10", "program": "dft", "energy_above_hull_meV_per_atom": 111, "magnetic_order": "none"}, "notes_on_the_results": {"notes": ["Holes, whose edge lies at the zone-boundary point k = (0.5, 0.5, 0): 1.61 mₑ at 15° from c, 12.1 at 15° from the normal to the ac plane and 92 at 2° from the normal to the bc plane, with a harmonic mean of 4.20. Their density-of-states mass, with all bands and valleys, is 7.55 mₑ. At the edge's own wavevector, the next band lies 0.76 eV lower. Among the states within 0.1 eV of the edge, that vertical distance falls to about 0.61 eV.", "The remaining notes are on the crystal's structure and ground state.", "Its volume ends 5% smaller than in the measured structure from which it began. The calculation leaves out thermal and zero-point expansion."], "on_the_method": {"known_error": "We have no test on crystals of molecules or on bands as narrow as its holes', whose masses depend strongly on the functional, and whose real carriers often hop as small polarons."}}, "run_times": {"this_property": ["r²SCAN+rVV10 single point with band energies, 6 runs (57 atoms, 24 k-points): from 6 s (bands at 2 k-points) to 34 s (bands at 304 k-points) on 16 vCPUs, summing to 2.3 min.", "BoltzTraP2, band interpolation and Boltzmann transport (57 atoms, 3 bands, 599 irreducible k-points): 7 s on 4 vCPUs (Intel Xeon).", "Together these used 38 vCPU-minutes."]}}